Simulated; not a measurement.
{"formula": "Sc4AsTeSe2", "space_group": "P2/m", "property": "orbital make-up of the electronic states", "method": {"name": "r²SCAN, with Löwdin's projections of the states", "program": "our DFT code", "known_error": "In our tests on 61 crystals, our DFT code and VASP agreed within 0.05 eV on a centre and 1 point on a share nine times in ten, but another choice of orbitals often changes a share by 10 to 60% of itself, and typically moves a centre by 0.1 eV, or by 0.3 for an early metal's d and 0.7 for a metal's p."}, "notes": ["Our DFT code projects the states on free atoms' orbitals, made orthogonal by Löwdin's method, and our own script averages over energy, so counts and shares are approximate.", "A shell's centre is the mean energy of the middle 80% of its filled states, over all its element's atoms, and its marks are the means around their 10% and 90% points. Its count includes its share of the bonds, so a formally empty shell has one too.", "Energies are from the Fermi level, and states are counted down to −17 eV. A shell may have gaps between its marks, so its centre is a mean and needn't be a level. Weight in a distant band can pull a mark far out, and the centre too.", "Densities of states are of both spins, and are converged to about 5%, except beside narrow peaks and in dips. Those at the Fermi level are averaged over about 0.1 eV, so beside a steep edge they take in its tail.", "The rest of the states lies in shells that aren't named, such as most elements' outer s, or in no orbital, as between the atoms. Most metals' empty p shells aren't projected on, so their neighbours' counts and shares take in part of that weight.", "The d shell of Sc is wide enough to take in part of the neighbours' states, so its weight in the filled states and at the Fermi level can be too high.", "These states are calculated without spin–orbit coupling, which would split Se 4p and Te 5p."], "values": {"filled_shells": {"Sc 3d": {"electrons_per_atom": 1.9, "centre_eV": -3.08, "lower_mark_eV": null, "upper_mark_eV": -0.3}, "As 4s": {"electrons_per_atom": 1.6, "centre_eV": -11.69, "lower_mark_eV": -11.9, "upper_mark_eV": -11.0}, "As 4p": {"electrons_per_atom": 4.1, "centre_eV": -3.53, "lower_mark_eV": -5.4, "upper_mark_eV": -2.6}, "Te 5s": {"electrons_per_atom": 1.7, "centre_eV": -12.82, "lower_mark_eV": -13.1, "upper_mark_eV": -11.8}, "Te 5p": {"electrons_per_atom": 4.7, "centre_eV": -4.38, "lower_mark_eV": -6.0, "upper_mark_eV": -2.9}, "Se 4p": {"electrons_per_atom": 4.8, "centre_eV": -5.06, "lower_mark_eV": -6.4, "upper_mark_eV": -3.5}}, "states_at_the_fermi_level_per_eV_per_atom": 0.5, "mean_states_per_eV_per_atom_in_ranges_from_the_fermi_level": {"−1.5 to 0 eV": 0.25, "−0.3 to 0 eV": 0.42, "0 to 0.3 eV": 0.55, "0 to 1.5 eV": 1.16}, "shares_at_the_fermi_level_percent": {"Sc 3d": 88, "Se 4p": 3, "Te 5p": 2, "As 4p": 1, "the rest": 6}, "states_at_the_fermi_level_per_eV_per_atom_of_its_element": {"Sc 3d": 0.89, "As 4s": 0.004, "As 4p": 0.051, "Te 5s": 0.003, "Te 5p": 0.074, "Se 4p": 0.053}}, "structure": {"cell": {"a": 6.794, "b": 3.931, "c": 6.895, "beta": 109.39}, "sites": [["Sc", "2m", 0.2639, 0, 0.7809], ["Sc", "2n", 0.2467, 0.5, 0.227], ["As", "1a", 0, 0, 0], ["Te", "1f", 0, 0.5, 0.5], ["Se", "1e", 0.5, 0.5, 0], ["Se", "1g", 0.5, 0, 0.5]], "relaxed_in": "r²SCAN", "starting_structure": "a calculated one from the Alexandria database"}, "ground_state": {"method": "r²SCAN", "program": "our DFT code", "energy_above_hull_meV_per_atom": 53, "magnetic_order": "none"}, "notes_on_the_results": {"notes": ["Part of Sc 3d lies far down, among the s bands, which pull its lower mark down to −8.2 eV, so that isn't given as a value.", "Within 1.5 eV of the Fermi level the density of states, per eV and atom and averaged over about 0.1 eV, is highest (2.46) at the upper end of that range. Within 1.5 eV of the Fermi level it is lowest (0.021) at the lower end of that range."]}, "run_times": {"this_property": ["Our DFT code, r²SCAN single point with density of states (8 atoms, 324 k-points, 1,700-point k-mesh for the density of states): 28 s on 16 vCPUs (AMD EPYC)."]}}